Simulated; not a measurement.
{"formula": "Rb3Dy2TmO6", "space_group": "C2/m", "property": "relaxed structure and formation energy", "method": {"name": "r²SCAN", "program": "our DFT code", "known_error": "On compounds of trivalent lanthanides with 4f in the core in our tests, it missed measured volumes by 1.5% and five formation enthalpies by 0.1 eV per atom on average. Its competing phases and elements may have used any of our builds. Put on one zero, their energies agreed within 0.13 meV per atom in nine of ten, but about one magnetic run in fifty ended in another state."}, "notes": ["A learned potential took the relaxation's first steps, and DFT finished it. No distortion of lower symmetry was looked for, except any that an order of spins or orbitals brings, so the crystal may be unstable against one.", "The hull is built from a list of measured and predicted phases of these elements, in the same method. Most of those were relaxed by a learned potential and then loosely by DFT, which in a few left the potential's cell as it was.", "A label such as Rb1 counts that element's sites, in the structure's order.", "The formation energy is relative to bcc Rb, hcp Dy (taken without spin, though weak 5d moments would lower that metal by about 20 meV per atom in r²SCAN with 4f frozen), hcp Tm (taken without spin, though weak 5d moments would lower that metal by about 25 meV per atom in r²SCAN with 4f frozen) and O₂ molecules.", "Our list of phases has no other structure of this formula, so none was compared.", "Dy and Tm are calculated as trivalent, with their 4f electrons held in the core, so those moments and levels are left out. Their PAW files are pslibrary's, regenerated with an added f projector that was set by agreement with VASP.", "Holding 4f in the core leaves false steps in formation energy from one lanthanide to the next. In our tests against measurement, and relative to La₂O₃, the sesquioxides in plain r²SCAN are bound too weakly by 0.4 eV for each Pr, 0.25 for Nd and 0.1 for Sm, and too strongly by up to 0.1 for Tb to Er and 0.2 for Tm. Gd's and Lu's, with 4f in the valence, are 0.15 and 0.2 too weak on that scale. The steps are smaller in alloys. The energy above the hull mostly cancels these steps. A frozen 4f shell overstates the lanthanides' contraction. In our r²SCAN tests against measured cells, insulators' volumes were typically 2% too large with Pr or Nd and 1 to 2% too small with Dy to Tm, against 0.5% too large with Y, La or Lu. Tm's empty 4f level may really lie below the conduction band, and narrow the gap.", "The gap in r²SCAN is usually too narrow, unless a real 4f level lies inside it."], "structure": {"cell": {"a": 5.986, "b": 10.368, "c": 6.8, "beta": 107.06}, "sites": [["Rb", "2a", 0, 0, 0], ["Rb", "4g", 0, 0.3336, 0], ["Dy", "4h", 0, 0.1667, 0.5], ["Tm", "2d", 0, 0.5, 0.5], ["O", "4i", 0.2294, 0, 0.6749], ["O", "8j", 0.2227, 0.3356, 0.6748]], "relaxed_in": "r²SCAN", "before_relaxation": {"source": "a calculated one from the Alexandria database", "space_group": "C2/m", "cell": {"a": 6.048, "b": 10.476, "c": 6.859, "beta": 107.1}, "sites": [["Rb", "2a", 0, 0, 0], ["Rb", "4g", 0, 0.3335, 0], ["Dy", "4h", 0, 0.1667, 0.5], ["Tm", "2d", 0, 0.5, 0.5], ["O", "4i", 0.2289, 0, 0.6745], ["O", "8j", 0.2228, 0.3354, 0.6744]]}}, "values": {"formation_energy_eV_per_atom": -2.995, "energy_above_hull_meV_per_atom": 2, "band_gap_eV": 4.1, "gap_is_direct": false, "least_direct_gap_eV": 4.2, "density_g_per_cm3": 6.97, "volume_Å3_per_atom": 16.81, "magnetic_order_without_4f_moments": "none", "dimensions_of_bonding": 3, "is_polar": false, "nearest_neighbours_Å": {"Tm–O": 2.27, "Dy–O": 2.31, "Rb–O": 2.9}, "neighbours": {"Rb1": "6 O (4 at 2.90 and 2 at 2.92 Å)", "Rb2": "6 O (4 at 2.90 and 2 at 2.93 Å)", "Dy": "6 O at 2.31 Å [DyO₆ octahedron, angles 81 to 98°]", "Tm": "6 O at 2.27 Å [TmO₆ octahedron, angles 83 to 97°]", "O1": "1 Tm at 2.27 Å, 2 Dy at 2.31 Å and 3 Rb (2 at 2.90 and 1 at 2.92 Å)", "O2": "1 Tm at 2.27 Å, 2 Dy at 2.31 Å and 3 Rb (2 at 2.90 and 1 at 2.93 Å)"}, "shortest_distances_of_other_pairs_Å": {"Rb–Rb": 3.45, "Dy–Dy": 3.46, "Dy–Tm": 3.46, "Rb–Tm": 3.81, "Rb–Dy": 3.81}, "lowest_mixture_of_other_formulas": [{"formula": "RbDyO2", "space_group": "P6_3/mmc", "share_of_atoms": 0.667, "formation_energy_eV_per_atom": -2.978, "structure_is_by_analogy": true}, {"formula": "RbTmO2", "space_group": "R-3m", "share_of_atoms": 0.333, "formation_energy_eV_per_atom": -3.037, "structure_is_from": "the Materials Project"}], "energy_above_that_mixture_meV_per_atom": 2}, "notes_on_the_results": {"notes": ["Through its 6 O, Dy shares edges with 3 Dy and 3 Tm. Through its 6 O, Tm shares edges with 6 Dy. That count leaves out Rb.", "The RbDyO₂ in the mixture lies 2 meV per atom below a measured form, which is in space group R-3m (COD 1528048).", "No moments survive from a start with parallel spins.", "The band gap is indirect, from Γ to the zone-boundary point k = (0, 1, 0). The least direct gap lies at the zone-boundary point k = (0.5, 0.5, −0.5). Here k is in the reciprocal axes of the conventional cell."]}, "run_times": {"relaxation_and_ground_state": ["The learned potential PET-OMat, first guess at the structure, which DFT may not use (12 atoms): 11 s on 4 vCPUs (AMD EPYC).", "Our DFT code, r²SCAN single point, 2 runs (12 atoms): 29 s (192 k-points) and 33 s (48 k-points, spin-polarised) on 4 vCPUs (Intel Xeon).", "Our DFT code, r²SCAN relaxation (12 atoms, 48 k-points, 5 steps): 17 s on 4 vCPUs (Intel Xeon).", "Our DFT code, r²SCAN single point with band energies, 2 runs (12 atoms, 48 k-points): 8 s (bands at 106 k-points) and 10 s (bands at 118 k-points) on 16 vCPUs (Intel Xeon).", "Our DFT code, r²SCAN single point with band energies (12 atoms, 48 k-points, bands at 44 k-points): 16 s on 4 vCPUs (Intel Xeon).", "Together these used 12 vCPU-minutes."]}}